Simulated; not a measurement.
{"formula": "Ba2AgCuS2F2", "space_group": "P-4m2", "property": "dielectric response", "method": {"name": "r²SCAN perturbation theory, at 0 K", "program": "dft"}, "notes": ["Our six compounds of Cu had electronic permittivities 15 to 38% too high.", "The indices and the reflectance, at normal incidence, hold well below the gap and above the vibrations, and the polarisability is by Clausius and Mossotti's relation. A single permittivity is a mean over directions, and the single index and the reflectance follow from the mean electronic permittivity. The principal indices are listed lowest first, and the birefringence is their spread.", "Tensors have x along a and y in the plane of a and b, and a Born tensor is that of the atom at its site's listed position, with a row for each direction of the field. An element's sites are numbered in the structure's order.", "The listed frequencies are harmonic, at Γ and transverse, with each degenerate set given once, and a negative one is imaginary. Stability away from Γ wasn't calculated.", "The remaining notes are on the crystal's structure and ground state.", "r²SCAN puts Cu's and Ag's filled d levels too high, so such a compound's gap is typically 0.6 to 1.1 eV too narrow, and can close."], "caution": "Some of these results are doubtful; see the notes after them.", "values": {"static_permittivity": null, "electronic_permittivity": 4.83, "ionic_permittivity": null, "refractive_index": 2.2, "principal_refractive_indices": [2.008, 2.286, 2.286], "birefringence": 0.278, "reflectance_below_the_gap": 0.14, "electronic_polarisability_Å3_per_formula_unit": 21.6, "static_permittivity_tensor": null, "electronic_permittivity_tensor": [[5.23, 0, 0], [0, 5.23, 0], [0, 0, 4.03]], "born_charges_e": [{"site": "Ag", "mean": 0.84, "tensor": [[1.09, 0, 0], [0, 1.09, 0], [0, 0, 0.35]]}, {"site": "Ba", "mean": 2.95, "tensor": [[2.72, 0, 0], [0, 2.74, 0], [0, 0, 3.38]]}, {"site": "Cu", "mean": 0.97, "tensor": [[1.24, 0, 0], [0, 1.24, 0], [0, 0, 0.43]]}, {"site": "S", "mean": -2.17, "tensor": [[-2.6, 0, 0], [0, -2.42, 0], [0, 0, -1.49]]}, {"site": "F1", "mean": -1.68, "tensor": [[-1.39, 0, 0], [0, -1.39, 0], [0, 0, -2.27]]}, {"site": "F2", "mean": -1.68, "tensor": [[-1.39, 0, 0], [0, -1.39, 0], [0, 0, -2.28]]}], "infrared_active_frequencies_cm-1": [-60, 47, 55, 81, 94, 101, 153, 207, 212, 233, 269, 294], "permittivity_that_each_adds": null, "other_optical_frequencies_cm-1": [141, 249], "highest_polar_longitudinal_frequency_cm-1": 361}, "structure": {"cell": {"a": 4.184, "c": 9.2}, "sites": [["Ag", "1a", 0, 0, 0], ["Ba", "2g", 0, 0.5, 0.3279], ["Cu", "1b", 0.5, 0.5, 0], ["S", "2g", 0, 0.5, 0.8383], ["F", "1c", 0.5, 0.5, 0.5], ["F", "1d", 0, 0, 0.5]], "relaxed_in": "r²SCAN", "starting_structure": "a calculated one from the Open Quantum Materials Database"}, "ground_state": {"method": "r²SCAN", "program": "dft", "energy_above_hull_meV_per_atom": 32, "magnetic_order": "none"}, "notes_on_the_results": {"notes": ["The static permittivity is too unsure to count as a result. A vibration at Γ is imaginary, at 60i cm⁻¹, so in r²SCAN the crystal would distort, unless zero-point motion or heat holds it. The ions' response holds only at a minimum. Moving the atoms along the vibration at 60i cm⁻¹ would lower the space group to Pm or C2, or further, depending on how its components are combined. From the electrons and the real vibrations alone, the static permittivity would be 15.1 in the plane of a and b and 16.3 along c, with a mean of 15.5. That leaves out a polar vibration that came out imaginary or at zero, so a real crystal's value may be far higher for a field along that vibration's dipole.", "The lowest optical vibration's kinetic energy is 39% Cu, 34% S, 15% Ag and 11% Ba, and the highest one's 81% F and 12% S."], "on_the_method": {"known_error": "In our tests against measurements, in r²SCAN, electronic permittivities under 5, in transition metals' compounds, were typically 10% off (4 crystals)."}}, "run_times": {"this_property": ["r²SCAN DFPT Γ-point phonons, permittivity and Born charges with their ground state (8 atoms, 100 k-points, further k-points of its own for the field's response): 29 s on 16 vCPUs (AMD EPYC)."]}}